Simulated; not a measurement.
{"formula": "Ca3Pt3Ge", "space_group": "C2/m", "property": "electric field gradients and quadrupole couplings", "method": {"name": "r²SCAN", "program": "dft", "known_error": "These runs use's own PAW data, which differ from the ground state's."}, "notes": ["The gradients are for atoms at rest. Vzz is the tensor's principal value of largest size. A coupling is the size of eQVzz/h, for the isotope's tabulated quadrupole moment Q (Stone, IAEA, INDC(NDS)-0833, 2021). A site's number counts its element's sites in the structure's order.", "Spin–orbit coupling is left out, which can move the gradients at and beside Pt. In our tests it moved some heavy elements' by next to nothing, and Bi's in Bi₂Se₃ by over half."], "caution": "Some of these results are doubtful; see the notes after them.", "values": {"sites": {"Ca1": {"Vzz_1e21_V_per_m2": 2.69, "asymmetry": 0.44, "isotope": "43Ca", "quadrupole_coupling_size_MHz": 2.66, "highest_NQR_line_MHz": 0.558}, "Ca2": {"Vzz_1e21_V_per_m2": 1.14, "asymmetry": 0.42, "isotope": "43Ca", "quadrupole_coupling_size_MHz": 1.12, "highest_NQR_line_MHz": 0.237}, "Ca3": {"Vzz_1e21_V_per_m2": 0.62, "asymmetry": 0.38, "isotope": "43Ca", "quadrupole_coupling_size_MHz": 0.608, "highest_NQR_line_MHz": 0.128}, "Pt1": {"Vzz_1e21_V_per_m2": 14.5, "asymmetry": 0.15, "Vzz_axis": "towards a neighbouring Ge"}, "Pt2": {"Vzz_1e21_V_per_m2": 18.6, "asymmetry": 0.67, "Vzz_axis": "along b"}, "Pt3": {"Vzz_1e21_V_per_m2": 19.1, "asymmetry": 0.96, "Vzz_axis": "along b"}, "Ge": {"Vzz_1e21_V_per_m2": 5.94, "asymmetry": 0.44, "isotope": "73Ge", "quadrupole_coupling_size_MHz": 28.1, "highest_NQR_line_MHz": 4.61}}}, "structure": {"cell": {"a": 10.56, "b": 4.251, "c": 14.641, "beta": 110.29}, "sites": [["Ca", "4i", 0.0218, 0, 0.3808], ["Ca", "4i", 0.1043, 0, 0.9251], ["Ca", "4i", 0.2497, 0, 0.2249], ["Pt", "4i", 0.3574, 0, 0.4566], ["Pt", "4i", 0.3859, 0, 0.9217], ["Pt", "4i", 0.4462, 0, 0.7589], ["Ge", "4i", 0.264, 0, 0.5988]], "relaxed_in": "r²SCAN", "starting_structure": "a calculated one from the Alexandria database"}, "ground_state": {"method": "r²SCAN", "program": "dft", "energy_above_hull_meV_per_atom": 68, "magnetic_order": "none"}, "notes_on_the_results": {"notes": ["By Löwdin's projections in the DFT code, Pt1's d orbitals hold 9.05 electrons, and dxy + dx²−y² − (dxz + dyz)/2 − dz² is −0.01, with z along the axis of Vzz; Pt2's d orbitals hold 9.22 electrons, and dxy + dx²−y² − (dxz + dyz)/2 − dz² is −0.06, with z along the axis of Vzz; Pt3's d orbitals hold 9.18 electrons, and dxy + dx²−y² − (dxz + dyz)/2 − dz² is −0.09, with z along the axis of Vzz. These counts move charge from anions to cations, so they compare only between sites with like neighbours, and to about 0.03 electron. A positive imbalance makes Vzz more positive, but uneven p orbitals, which aren't counted, often outweigh it.", "The gradient at Pt1, Pt2 and Pt3 is what is left of large parts that cancel.", "At Ca1, Ca2, Ca3 and Ge, a coarser mesh of k-points may change the gradient by up to a quarter, or by 0.04 × 10²¹ V/m² where it is small.", "We haven't compared a gradient at Pt1, Pt2 and Pt3 with measurement, so the known error doesn't cover it.", "Where the asymmetry is near 1, Vzz's sign and axis say little."]}, "run_times": {"this_property": ["r²SCAN single point with electric field gradients (14 atoms, 735 k-points): 47 s on 16 vCPUs (Intel Xeon).", "r²SCAN single point with electric field gradients on a coarser k-mesh as a check (14 atoms, 288 k-points): 2.1 min on 4 vCPUs (Intel Xeon).", "r²SCAN single point (14 atoms, 288 k-points): 13 s on 16 vCPUs (AMD EPYC).", "Together these used 24 vCPU-minutes."]}}